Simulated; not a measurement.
{"formula": "Ti5S2", "space_group": "C2/c", "property": "orbital make-up of the electronic states", "method": {"name": "r²SCAN, with Löwdin's projections of the states", "program": "our DFT code", "known_error": "In our tests on 61 crystals, our DFT code and VASP agreed within 0.05 eV on a centre and 1 point on a share nine times in ten, but another choice of orbitals often changes a share by 10 to 60% of itself, and typically moves a centre by 0.1 eV, or by 0.3 for an early metal's d and 0.7 for a metal's p."}, "notes": ["Our DFT code projects the states on free atoms' orbitals, made orthogonal by Löwdin's method, and our own script averages over energy, so counts and shares are approximate.", "A shell's centre is the mean energy of the middle 80% of its filled states, over all its element's atoms, and its marks are the means around their 10% and 90% points. Its count includes its share of the bonds, so a formally empty shell has one too.", "Energies are from the Fermi level, and states are counted down to −17 eV. A shell may have gaps between its marks, so its centre is a mean and needn't be a level. Weight in a distant band can pull a mark far out, and the centre too.", "Densities of states are of both spins, and are converged to about 5%, except beside narrow peaks and in dips. Those at the Fermi level are averaged over about 0.1 eV, so beside a steep edge they take in its tail.", "The rest of the states lies in shells that aren't named, such as most elements' outer s, or in no orbital, as between the atoms. Most metals' empty p shells aren't projected on, so their neighbours' counts and shares take in part of that weight."], "values": {"filled_shells": {"Ti 3d": {"electrons_per_atom": 3.1, "centre_eV": -1.62, "lower_mark_eV": -6.0, "upper_mark_eV": -0.3}, "S 3p": {"electrons_per_atom": 4.5, "centre_eV": -6.29, "lower_mark_eV": -7.4, "upper_mark_eV": -5.2}}, "states_at_the_fermi_level_per_eV_per_atom": 0.78, "mean_states_per_eV_per_atom_in_ranges_from_the_fermi_level": {"−1.5 to 0 eV": 0.97, "−0.3 to 0 eV": 0.7, "0 to 0.3 eV": 0.77, "0 to 1.5 eV": 0.92}, "shares_at_the_fermi_level_percent": {"Ti 3d": 90, "S 3p": 2, "the rest": 8}, "states_at_the_fermi_level_per_eV_per_atom_of_its_element": {"Ti 3d": 0.99, "S 3p": 0.042}}, "structure": {"cell": {"a": 12.721, "b": 5.626, "c": 6.013, "beta": 96.78}, "sites": [["Ti", "4e", 0, 0.0957, 0.25], ["Ti", "8f", 0.0938, 0.4077, 0.9316], ["Ti", "8f", 0.2173, 0.1177, 0.2873], ["S", "8f", 0.105, 0.2028, 0.5881]], "relaxed_in": "r²SCAN", "starting_structure": "a calculated one from the Alexandria database"}, "ground_state": {"method": "r²SCAN", "program": "our DFT code", "energy_above_hull_meV_per_atom": 77, "magnetic_order": "none"}, "notes_on_the_results": {"notes": ["Within 1.5 eV of the Fermi level the density of states, per eV and atom and averaged over about 0.1 eV, is highest (1.27) at −1.25 eV. It stays above half of that from −2.03 to +0.28 eV, which reaches beyond those 1.5 eV. Within 1.5 eV of the Fermi level it is lowest (0.54) at +0.40 eV."]}, "run_times": {"this_property": ["Our DFT code, r²SCAN single point with density of states (14 atoms, 294 k-points, 1,859-point k-mesh for the density of states): 67 s on 16 vCPUs (AMD EPYC)."]}}